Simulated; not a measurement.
{"material": "amorphous Zr₆₄Si₃₆", "nominal_atomic_percent": {"Si": 36.0, "Zr": 64.0}, "how_its_cells_were_made": "The learned potential PET-MAD-S 1.6 cooled 6 melts of about 100 atoms (starting temperature 2600 to 2800 K) at 28 to 31 K/ps, with its pressure corrected to DFT's, to 45% of their starting temperature, and then to 300 K in a few ps. VASP, in r²SCAN at one k-point, without spin, then relaxed each glass's atoms and volume at 0 K. So fast a quench leaves more disorder than a real glass has, and the composition may really crystallise or unmix.", "cell": "Number 5 of 6. One cell's values scatter about the glass's.", "atoms_in_the_cell": {"Si": 36, "Zr": 64}, "structure": {"method": "A learned potential's quench, relaxed in r²SCAN by VASP.", "cubic_cell_side_angstrom": 12.564, "positions_angstrom": {"Si": [[0.65, 10.92, 8.1], [1.9, 0.42, 4.28], [1.89, 4.49, 5.98], [0.16, 2.75, 8.81], [11.46, 4.96, 3.53], [5.45, 9.53, 1.55], [0.86, 6.27, 2.2], [6.7, 2.6, 9.76], [5.21, 0.75, 0.06], [0.49, 2.07, 1.43], [8.5, 9.34, 9.55], [7.56, 7.37, 10.79], [3.15, 5.03, 10.72], [1.18, 10.37, 1.1], [3.99, 8.96, 7.07], [3.97, 3.38, 3.39], [8.4, 0.47, 6.55], [0.02, 8.27, 0.67], [11.95, 11.75, 9.91], [8.37, 1.54, 2.1], [8.21, 7.1, 3.78], [8.6, 11.75, 1.1], [3.11, 1.21, 11.48], [7.02, 4.5, 6.59], [9.82, 5.93, 0.17], [11.47, 6.5, 7.51], [10.7, 9.93, 3.65], [9.8, 2.22, 5.72], [4.92, 6.9, 1.95], [6.97, 11.88, 4.81], [4.23, 9.16, 11.22], [3.79, 0.42, 7.61], [6.2, 5.02, 0.93], [12.52, 7.38, 9.58], [12.03, 1.18, 5.09], [2.73, 8.5, 5.01]], "Zr": [[10.7, 1.72, 10.35], [9.29, 5.06, 5.23], [8.48, 10.15, 6.66], [1.18, 3.1, 11.37], [10.58, 1.23, 0.62], [8.01, 4.63, 11.27], [7.74, 1.18, 11.92], [0.62, 0.0, 12.2], [2.81, 8.16, 0.89], [9.78, 11.29, 11.17], [8.06, 9.76, 3.02], [1.14, 8.43, 7.29], [8.81, 6.64, 8.35], [3.58, 11.23, 0.04], [3.33, 10.57, 9.12], [2.97, 7.52, 9.55], [11.81, 3.78, 6.39], [11.77, 4.32, 0.84], [4.43, 3.74, 6.02], [5.67, 11.12, 7.02], [6.07, 1.79, 7.32], [5.9, 8.62, 8.98], [0.6, 8.95, 3.35], [6.17, 12.19, 2.27], [9.56, 12.38, 3.99], [12.51, 12.24, 2.73], [3.19, 10.77, 3.06], [5.73, 5.28, 8.99], [10.6, 7.32, 2.43], [7.6, 7.36, 1.05], [8.87, 3.05, 8.18], [5.19, 0.23, 9.96], [3.12, 6.05, 3.87], [0.93, 6.21, 11.8], [10.94, 9.43, 8.43], [0.8, 9.62, 10.9], [10.7, 2.51, 3.24], [3.54, 2.85, 9.0], [6.97, 10.15, 11.86], [3.08, 1.32, 1.73], [3.11, 4.78, 1.14], [4.47, 0.84, 4.71], [2.61, 11.06, 6.09], [7.37, 2.32, 4.55], [6.86, 7.31, 6.22], [11.06, 0.44, 7.6], [1.63, 1.8, 6.64], [6.14, 5.27, 3.81], [10.26, 8.09, 5.6], [8.0, 12.12, 9.04], [5.96, 2.61, 1.84], [1.32, 5.24, 8.49], [12.18, 10.98, 5.62], [1.26, 3.16, 3.78], [5.09, 6.69, 11.74], [0.36, 6.49, 5.13], [10.9, 10.3, 1.03], [3.74, 6.38, 6.75], [10.33, 8.04, 11.34], [11.12, 4.9, 10.05], [8.71, 4.49, 2.12], [5.3, 8.75, 4.2], [1.62, 0.51, 9.36], [4.97, 3.31, 11.67]]}}, "density": {"method": "The volume that VASP's r²SCAN gave after the learned potential's quench.", "known_error": "Against 31 measured amorphous metals it was 3% high on average, and its root-mean-square error in a change was 9%.", "g_per_cm3": 5.74}, "resistivity": {"method": "Calculated by the Kubo–Greenwood formula, in r²SCAN without spin, by our plane-wave PAW DFT code, at 500 eV on a shifted 3×3×3 mesh. The formula's delta function is broadened to a half-width of 0.1 eV at 1/e of its height. The conductivity is averaged over the axes. The structure is VASP's relaxed one, with no thermal motion, so the temperature enters only by the Fermi function. Spin–orbit coupling, localisation beyond the cell, and a real sample's impurities, voids and surfaces are left out.", "known_error": "It narrowly missed our bar on 93 measured amorphous metals with under 40% of Mn, Fe and Co. It was about 10% low on average, and the root-mean-square error of the logarithm was 26% (32% among films), against 53% for one constant. By a split made afterwards, the 71 that are based on transition metals give 21% against 28%, with 83% of clearly different pairs in the right order, where our bar is 85%. All ten that measure over 300 µΩ cm came out at 0.4 to 0.7 of that. Only one of the 93 held nitrogen, and none was a boride or phosphide of an early transition metal.", "at_300_k_microohm_cm": 204.0, "at_other_broadenings_microohm_cm": {"0.05 eV": 199.0, "0.2 eV": 203.0, "0.4 eV": 203.0}, "notes_on_the_results": {"cautions": ["The ten checked alloys that were calculated at over 200 µΩ cm came out at 0.5 to 1.4 of their measured values, and mostly too low."]}}, "density_of_states": {"method": "Our sums over the same levels, in r²SCAN without spin, by our plane-wave PAW DFT code, each broadened by exp(−x²/s²) with s = 0.15 eV, and counting both spins.", "known_error": "It wasn't checked against measurements. A measured Sommerfeld coefficient is larger than the bare one, by the electrons' coupling to vibrations and spins.", "at_the_fermi_level_per_ev_and_atom": 0.72}, "run_times": ["r²SCAN ground state and Kubo–Greenwood sums in our DFT code (100 atoms): 202 s on 16 vCPUs (AMD EPYC)."]}